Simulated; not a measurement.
{"formula": "LiAsTeO6", "space_group": "P-31c", "property": "spin–orbit splittings at the band edges", "method": {"name": "r²SCAN with spin–orbit coupling", "program": "dft", "known_error": "In our tests on 11 semiconductors with no atom heavier than tellurium, r²SCAN's split-off energies were typically 5% under the measured ones (in Carrier and Wei, arXiv:cond-mat/0403409), while its gaps are usually too narrow, and its spin splittings have had only one test against measurement (Sakano et al., arXiv:1205.3005)."}, "notes": ["The bands, and so the gap, were made self-consistent with spin–orbit coupling, with no atom moved.", "The crystal has an inversion, which with time reversal keeps every level twofold, so no band's spins are split.", "Coordinates of k are in the reciprocal axes of the conventional cell.", "The remaining notes are on the crystal's structure and ground state.", "The gap in r²SCAN is typically 20 to 30% too narrow, by our tests."], "structure": {"cell": {"a": 4.957, "c": 9.433}, "sites": [["Li", "2b", 0, 0, 0], ["As", "2c", "1/3", "2/3", 0.25], ["Te", "2d", "2/3", "1/3", 0.25], ["O", "12i", 0.0137, 0.3744, 0.1395]], "relaxed_in": "r²SCAN", "starting_structure": "a calculated one from the Alexandria database"}, "values": {"r²SCAN_gap_without_the_coupling_eV": 3.49, "r²SCAN_gap_with_the_coupling_eV": 3.49, "valence_top_at": "near k = (0.67, −0.33, 0.42)", "conduction_bottom_at": "Γ", "valence_spin_splitting_meV": 0, "valence_spin_splitting_coefficient_α_eV_Å": 0, "conduction_spin_splitting_meV": 0, "conduction_spin_splitting_coefficient_α_eV_Å": 0}, "ground_state": {"method": "r²SCAN", "program": "dft", "energy_above_hull_meV_per_atom": 0, "magnetic_order": "none"}, "notes_on_the_results": {"notes": ["Without the coupling, neither edge is a threefold level that lies clear of the other bands, so no split-off energy is given."]}, "run_times": {"this_property": ["r²SCAN+SOC single point with band energies (18 atoms, 75 k-points, with a search for the band edges over many further k-points): 12 s on 16 vCPUs (Intel Xeon)."]}}